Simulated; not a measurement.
{"fragment": "Ru(cyclo[CH2CHCHCHCHCH])(C6H6)", "formula": "RuC12H13", "abbreviations": {"C6H6": "benzene, C6H6"}, "face": "CsCl-type RuSi(110)", "about": "Part of a network of reactions for the thermal atomic layer deposition of RuSi on itself. The slab was cut from the crystal at rev-vdW-DF2's lattice (a = 2.931 Å), and is 6.3 Å thick, with its lowest 50% of atoms held and Ru and Si outermost. In rev-vdW-DF2 it had the lowest surface energy of 8 endings of 5 low-index faces that aren't polar, each in its smallest cell, at chemical potentials midway between those of the film's equilibria with its two neighbouring solids. In rev-vdW-DF2's tests of this slab with Cl, CO and an adatom, a finer k-mesh than the energies' moved an energy of adsorption by up to 0.03 eV (1.5%), a wider cell (where the site was the same) by 0.02 eV (1.1%), and more held layers by 0.04 eV (2.2%), where the percentages are of those energies' mean size. The film is taken to be this form of the crystal, though it may grow in another, or be amorphous.", "method": "Plane-wave PAW DFT. rev-vdW-DF2 made the structures and vibrations, from starts that learned potentials proposed, and r²SCAN+rVV10, optB88-vdW and RPBE are single points on those structures. optB88-vdW is close kin to rev-vdW-DF2, so their agreement shows little, and RPBE has no dispersion, so it binds large fragments too weakly. A star marks what is adsorbed. Each fragment is alone in its cell on a clean face, where a film that grows is crowded and rough. Energies are electronic, with no zero-point energy unless they say so. The slab is Ru56Si56, with its lowest 56 atoms held, in a cell of 1.70 nm² by 25 Å, with a dipole correction. Its k-mesh is 2×2 shifted for structures and 3×3 for energies, which are extrapolated from a Gaussian smearing of 0.2 eV. Each energy had a search for lower electronic states. rev-vdW-DF2's also tested for a magnet, and the other methods have spin only where it found one. Free molecules and solids were relaxed in rev-vdW-DF2 too, in cells and meshes of their own, and each method has one cutoff for them and the slab. Atoms count as bonded within 1.22 times the sum of their covalent radii plus 0.1 Å, and hollows of different stacking aren't told apart. Wavenumbers are with the slab held still, so by the reduced mass the stretch of a bond to one of its atoms is too low, by up to about half where that atom is much the lighter.", "search": "The learned potential PET-MAD relaxed 112 starts, which were made by docking it at random sites. It then tried 96 changes to the lowest. Another learned potential relaxed 144 more starts. DFT relaxed 4 of the proposed structures.", "known_errors": ["Against 9 binding energies of H, O and small molecules on Ru, Rh and Ir, derived from measurements, the mean absolute error was 0.33 eV (29% of the mean size) in rev-vdW-DF2, 0.49 (43%) in r²SCAN+rVV10, 0.33 (29%) in optB88-vdW and 0.29 (25%) in RPBE. In rev-vdW-DF2, all of them were too strong. RPBE's error is mostly that of NH₃ and two alkanes, which it binds too weakly or not at all. In rev-vdW-DF2, 7 differences between them of over 0.2 eV (0.61 on average) were 25% off, and 100% had the right sign. So rev-vdW-DF2 missed our pass mark (0.2 eV and 25%, with differences under 50% off and 85% right in sign). Trends between faces are barely tested. No measured case had a halogen, a precursor or a large ligand, or was on Mo or a compound.", "In all 26 whole reactions that were checked against tabulated enthalpies (of metal halides, carbonyls and RuO₄), all four methods put the way from the gaseous precursor to the film too far uphill, by a mean 1.6 to 1.9 eV a molecule (47% to 57% of the mean size). Their spread doesn't show this error, and how it's shared among the steps is unknown.", "A random 75 early fragments were searched again, about three times as hard and from another seed. In rev-vdW-DF2 that found a state over 0.1 eV lower (3% of a mean formation energy) in 6 of them, by at most 0.8 eV. The larger ones among them had had about 50 to 65 starts on PET-MAD, where later ones have 112."], "formation_energy_eV": {"reaction": "Ru(solid) + 12 CH4(g) → Ru(cyclo[CH2CHCHCHCHCH])(C6H6)* + 17.5 H2(g)", "rev-vdW-DF2": 12.44, "r²SCAN+rVV10": 14.03, "optB88-vdW": 12.55, "RPBE": 16.78, "range": "4.34 eV, 31% of their mean size (1.59 eV without RPBE)", "signs": "agree"}, "in_rev-vdW-DF2": {"bonded": "Ru to 2 Ru and 2 Si; C to 1 Ru (×6)", "bonds_to_the_slab_Å": {"Ru1–Si(s)": [2.35, 2.37], "Ru1–Ru(s)": [2.72, 2.98], "C6–Ru(s)": [2.31], "C11–Ru(s)": [2.3], "C13–Ru(s)": [2.33], "C15–Ru(s)": [2.4], "C17–Ru(s)": [2.31], "C19–Ru(s)": [2.35]}, "own_bonds_Å": {"Ru1–C2": 2.17, "Ru1–C4": 2.2, "C2–C4": 1.43, "C4–C6": 1.46, "C6–C8": 1.53, "C8–C11": 1.51, "C2–C13": 1.49, "C11–C13": 1.42, "C15–C17": 1.41, "C17–C19": 1.47, "Ru1–C21": 2.21, "C19–C21": 1.46, "Ru1–C23": 2.12, "C21–C23": 1.43, "Ru1–C25": 2.38, "C15–C25": 1.45, "C23–C25": 1.42}, "bader_charge_e": -0.75, "bader_charges_e": {"Ru1": 0.0, "C2": -0.1, "C4": -0.1, "C6": -0.12, "C8": 0.02, "C11": -0.11, "C13": -0.1, "C15": -0.08, "C17": -0.12, "C19": -0.12, "C21": -0.1, "C23": -0.09, "C25": -0.08}, "work_function_eV": {"clean": 5.13, "with_it": 4.2}, "d_band_centre_of_the_bonded_atoms_when_clean_eV": -1.32, "largest_move_of_a_slab_atom_Å": 0.37, "wavenumbers_cm-1": "97 103 109 119 133 140 157 184 195 219 272 279 312 339 371 405 411 485 521 544 548 562 583 586 628 761 777 801 807 820 826 840 849 855 871 883 903 912 937 947 964 974 987 1000 1048 1056 1097 1109 1123 1131 1135 1141 1239 1284 1297 1312 1330 1338 1362 1377 1389 1412 1414 1437 1448 2827 2887 2989 3011 3013 3027 3029 3051 3053 3054 3066 3068 3081", "poses_and_their_eV_above_it_on_the_structures_mesh": [["Ru to 2 Ru and 2 Si; C to 1 Ru (×6)", 0.0], ["Ru to 2 Ru and 2 Si; C to 1 Ru (×5)", 0.01], ["Ru to 2 Ru and 2 Si; C to 1 Ru (×5)", 0.04], ["Ru to 2 Ru and 2 Si; C to 1 Ru (×5)", 0.06]], "structure_Å": "Ru1 0.00 0.00 1.71; C2 0.60 1.76 2.82; H3 1.16 1.32 3.65; C4 -0.83 1.70 2.84; H5 -1.35 1.19 3.66; C6 -1.56 2.77 2.17; H7 -2.63 2.76 2.42; C8 -0.92 4.10 2.57; H9 -1.49 4.97 2.18; H10 -0.99 4.20 3.68; C11 0.54 4.17 2.20; H12 1.06 5.10 2.46; C13 1.28 2.96 2.26; H14 2.35 3.03 2.49; C15 -1.48 -2.73 2.41; H16 -2.41 -3.29 2.57; C17 -0.31 -3.45 2.09; H18 -0.30 -4.54 2.22; C19 0.99 -2.76 2.14; H20 1.86 -3.42 2.25; C21 1.06 -1.53 2.91; H22 2.04 -1.22 3.26; C23 -0.11 -1.03 3.57; H24 -0.05 -0.37 4.44; C25 -1.37 -1.43 3.04; H26 -2.29 -0.98 3.43; Si(s) -1.47 -0.52 -0.04; Si(s) 1.20 1.12 0.00; Ru(s) -1.33 2.03 0.00; Ru(s) 1.28 -1.72 0.05; Ru(s) 1.11 3.63 0.04; Ru(s) -1.29 -3.08 0.04"}, "run_times": ["a search for a fragment's poses with the learned potential PET-MAD (138 atoms): 1,328 s on 16 vCPUs (AMD EPYC).", "relaxations with a learned potential, and not DFT (138 atoms): 32 s on one shared H100.", "rev-vdW-DF2 relaxation of a slab, 5 runs (112 to 138 atoms): 51 to 491 s each on 16 vCPUs (AMD EPYC).", "rev-vdW-DF2 single point on a slab, with a search for lower electronic states, 4 runs (112 to 138 atoms): 32 to 727 s each on 16 vCPUs (AMD EPYC).", "r²SCAN+rVV10 single point on a slab, with a search for lower electronic states, 2 runs (112 to 138 atoms): 232 to 266 s each on 16 vCPUs (AMD EPYC).", "optB88-vdW single point on a slab, with a search for lower electronic states, 2 runs (112 to 138 atoms): 64 to 94 s each on 16 vCPUs (AMD EPYC).", "RPBE single point on a slab, with a search for lower electronic states, 2 runs (112 to 138 atoms): 51 to 64 s each on 16 vCPUs (AMD EPYC).", "rev-vdW-DF2 force constants of an adsorbate by finite differences in the DFT code, 5 runs (138 atoms): 723 to 1,002 s each on 16 vCPUs (AMD EPYC)."]}